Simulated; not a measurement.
{"formula": "BaAsF", "space_group": "C2/m", "property": "optical response and colour of a metal", "method": {"name": "r²SCAN+rVV10", "program": "dft", "known_error": "In our tests on 21 metals, its reflectance near 633 nm missed the measured one by 4 percentage points in the median, but by 19 to 28 in copper, TiN and AuAl₂, and in an earlier test by 38 in VN."}, "notes": ["The spectrum is that of independent particles, without local fields or spin–orbit coupling. The free electrons' damping isn't calculated, but taken as 0.1 eV. The transitions between bands are smeared by 0.1 eV, and their lifetimes, which would smooth peaks and dips, are left out.", "A reflectance is a flat surface's at normal incidence, and the colour is that of its mirror reflection in daylight. They and ε are means over polarisations. The film is free-standing and has that mean ε, and the sunlight is AM1.5G. The sphere is far smaller than the wavelength, and a value for a range is a mean over photon energy. The dip is the lowest clear local minimum from 390 to 750 nm, and its place is only rough.", "The lowest plasmon is taken as the first energy at which ε₁ rises through zero with an ε₂ under 2, or under 5 if that zero is sharp. The strongest peak of energy loss can lie far higher."], "caution": "The crystal's structure or ground state is in some doubt; see the notes after the results.", "structure": {"cell": {"a": 7.677, "b": 4.525, "c": 8.737, "beta": 106.43}, "sites": [["Ba", "4i", 0.0987, 0, 0.2883], ["As", "4i", 0.3507, 0, 0.0273], ["F", "4i", 0.2, 0, 0.5995]], "relaxed_in": "r²SCAN+rVV10", "starting_structure": "a calculated one from the Alexandria database"}, "values": {"unscreened_plasma_energy_of_free_electrons_eV": 2.47, "least_unscreened_plasma_energy_over_polarisations_eV": 0.37, "polarisation_of_plasmon_and_onset": "in the direction in which the crystal conducts best", "lowest_plasmon_eV": 7.74, "interband_onset_eV": 0.41, "reflectance_percent": {"450 nm": 38, "550 nm": 36, "633 nm": 33, "650 nm": 34}, "permittivity_at_633_nm": {"ε1": 6.1, "ε2": 7.7}, "dip_in_reflectance": {"wavelength_nm": 390, "reflectance_percent": 27}, "interband_ε2": {"0.5 eV": 1.5, "0.75 eV": 3.1, "1 eV": 5.7, "1.25 eV": 6.3, "1.5 eV": 7.7, "2 eV": 7.6, "3 eV": 5.2, "5 eV": 4.8}, "colour_CIELAB": {"L*": 66, "a*": -1, "b*": -3, "C*": 3}, "sunlight_absorbed_by_an_opaque_piece_percent": 67, "daylight_through_a_10_nm_film_percent": 45, "width_of_hyperbolic_range_eV": 0.31, "absorption_of_a_small_sphere_in_water_um2_per_um3": {"400 to 700 nm": 16, "700 to 1350 nm": 3.7}, "mean_interband_ε2_from_800_to_2500_nm": 5.0}, "ground_state": {"method": "r²SCAN+rVV10", "program": "dft", "energy_above_hull_meV_per_atom": 118, "magnetic_order": "none"}, "notes_on_the_results": {"notes": ["The free electrons' plasma energy is 2.47 eV (3.4 along a, 2.5 along b and 0.4 perpendicular to the ab plane). The plasmon is given for light polarised in the direction in which the crystal conducts best. That polarisation's ε₁ first rises through zero at 0.72 eV, but with an ε₂ of 8.3 that is too damped to count as a plasmon. The lowest zero that is sharp, or has little loss, is the plasmon at 7.74 eV.", "Up to 8 eV, the mean ε₂ of the transitions between bands has local peaks of 9.6 at 2.7 eV, 7.6 at 3.4 eV and 5.9 at 4.7 eV. For light polarised in the direction in which the crystal conducts best, the ε₂ of the transitions between bands first reaches 1 at 0.41 eV. A clear window, in which it stays under 1 just above the plasmon, is looked for only where the plasmon lies under 5 eV.", "At 633 nm, by axis, ε is 1.0 + 13i at 3° from a, 6.4 + 1.7i nearly perpendicular to the ab plane and 11 + 8.8i along b. Depending on the polarisation, the reflectance runs from 20 to 45%, a contrast of 25 points.", "Between 0.5 and 5 eV, a small sphere of it in water absorbs with its most prominent peak at 3.77 eV, where its cross-section for each volume is 46 μm² per μm³ and ε is −0.90 + 5.2i for the polarisation that absorbs most. By 5 eV that cross-section has risen further, to 64. The sphere's plasmon needs ε₁ near −3.5 and a small ε₂.", "From 0.3 eV, the lowest energy that is looked at, to 0.61 eV the crystal is hyperbolic: ε₁ is negative for one polarisation and positive for another, and in both larger in size than ε₂. The loss matters least at 0.38 eV, where ε is −56 + 21i along a and 4.7 + 0.24i perpendicular to the ab plane. Its upper end is set by the negative ε₁, and just beyond it ε is −8.5 + 8.8i along a.", "The remaining notes are on the crystal's structure and ground state.", "The crystal lies 118 meV per atom above another structure of this formula, one from Alexandria in space group Cmcm."]}, "run_times": {"this_property": ["r²SCAN+rVV10 single point with independent-particle optics (6 atoms, 500 k-points, 84 bands, k·p interpolation between the k-points): 22 s on 16 vCPUs (AMD EPYC)."]}}